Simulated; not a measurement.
{"title": "Electromigration barriers: the Al vacancy on Cu2Al3(11-20)", "crystal": {"formula": "Cu2Al3", "structure": "D513", "space group": "P-3m1 (164)", "r²SCAN conventional cell's edges in Å, and its angles": [4.102, 4.102, 4.992, 90.0, 90.0, 120.0]}, "face": "An ideal cut, bare and relaxed, with no search for a reconstruction or segregation. It has Al and Cu outermost. Of the 5 densest lattice planes that were compared, this has the lowest r²SCAN surface energy, as the mean of a cut's two sides.", "method": "Plane-wave PAW DFT, in a periodic slab of 100 atoms, 8.4 Å thick, with its lowest layers held, about 15 Å of vacuum and a dipole correction, at the perfect crystal's lattice at 0 K, with no spin–orbit coupling or zero-point energy. The learned potential PET-MAD proposed the starting structures, and gives none of the values. Structures and vibrations are r²SCAN's, without spin, with 0.25 eV of Gaussian smearing and k-points about 0.26 Å⁻¹ apart. Energies are single points on an interpolated mesh that is twice as fine, extrapolated from 0.15 eV of smearing to none, each with a search for lower electronic and magnetic states at 0.26 Å⁻¹. PBEsol and RPBE take those structures, scaled to their own volumes of the crystal. The smooth cutoff's middle is 450 eV in r²SCAN and 360 eV in the others.", "lab_check": "This method missed its lab check. The main method differed from 11 measured barriers of a metal's own adatom, on faces of Al, Cu, Ir, Rh and W, by 22% on average (9 too high), and gave no value for 1 more. Our limit for passing is 20%. Vacancies, formation energies and compounds' faces are unchecked.", "our_tests": "In r²SCAN, on pure metals, larger slabs moved 47 defects' easiest barriers on average by 5% of their mean size (0.29 eV at most, and 8 by over 10%), their formation energies by 10% (0.22 eV, and 22), and 39 activation energies by 4% (0.28 eV, and 7). Denser k-points moved barriers and activation energies by under 1% on average, and δD's prefactor by up to twofold. Compounds' faces weren't tested so. A search can miss a lower form or route. ", "about": "As this defect travels it carries 1 Al atom the other way. A migration barrier is the highest saddle of the lowest route found on which the defect advances without end, over the lowest form that has the same atoms, which needn't lie on that route. How much it carries depends on its number too, so the activation energy adds its formation energy, with atoms taken from or given to the bulk. That is an effective energy at 300 °C, with the chemical potentials that the bulk's single defects set at the exact composition. δD is its number per area in equilibrium, with its vibrations' entropy, times its diffusion coefficient and an atom's volume, on a terrace with no steps or thermal expansion. Neither δD nor the activation energy is given where it forms for under 0.15 eV in this slab, since a face with so cheap a defect wouldn't stay as it was cut. Rates are from classical harmonic transition-state theory, with the forms in equilibrium with each other, and are poor for barriers under about 0.15 eV. All methods use r²SCAN's vibrations of all the free atoms, in which any mode under 0.6 THz counts as that, but for a saddle's unstable one. Diffusion is that of a walk on the listed hops. A hop with no prefactor of its own takes that of r²SCAN's limiting one, and a form with no vibrations of its own takes the entropy of r²SCAN's lowest. The walk's count of parallel paths can be threefold off. The temperatures stand for a working chip, an accelerated test and the hottest step in making its wiring, at zero pressure. The current's force isn't calculated here. Lengths are in Å, volumes in Å³, charges in e and moments in μB. Directions have three indices. Bader charges are rough, and are left out where the program found their basins unstable.", "search": {"about": "The potential tried hops of near atoms of either element into an empty site, and of two in a chain where one alone fell back. The defect had to stay within about 5 Å across, with at most three further misplaced atoms or empty sites, and no deeper than 1.6 Å. That width left out its displaced neighbours. A second search, from another seed, went on from the first. It sought no saddle over 7 eV. r²SCAN screened the likely hops by single points, and refined the lowest routes by climbing-image elastic bands.", "on the potential": {"forms": 27, "elastic bands": 100}, "in r²SCAN": {"single points": 39, "relaxations": 2, "elastic bands": 3}}, "supercell": [[9.9833, -7.1044, 0.0], [9.9833, 7.1044, 0.0], [0.0, 0.0, 23.0]], "top layers of the clean face, in r²SCAN": {"Al": {"mean Bader charge": 1.06}, "Cu": {"mean Bader charge": -1.78}}, "forms, with energies over each method's lowest": [{"form": 1, "energy, eV": {"r²SCAN": 0.0, "PBEsol": 0.0, "RPBE": 0.0}, "in r²SCAN": {"parts": [{"part": "Al vacancy", "site's depth under the top": 0.0, "neighbours": {"Cu": "2 at 2.54, 2 at 2.63", "Al": "2 at 2.97, 2 at 3.04"}, "neighbours in the perfect cell": {"Cu": "2 at 2.50, 2 at 2.63", "Al": "2 at 2.95, 2 at 3.02"}, "neighbours' mean Bader charges": {"Cu": -1.68, "Al": 1.29}}], "structure": {"elements, in order": "Al24Cu16Al35Cu24", "positions": [[11.7315, -4.7362, 6.5], [13.2267, -2.3681, 6.5], [0.0, 0.0, 6.5], [11.7315, -1.1841, 8.5509], [3.2434, 1.1841, 8.5509], [9.9833, -3.5522, 8.5509], [6.7399, 2.3681, 6.5], [8.2351, 4.7362, 6.5], [4.9917, 0.0, 6.5], [16.7232, -1.1841, 8.5509], [8.2351, 1.1841, 8.5509], [4.9917, 3.5522, 8.5509], [11.7315, 2.3681, 6.5], [13.2267, 4.7362, 6.5], [9.9833, 0.0, 6.5], [1.7482, -1.1841, 8.5509], [13.2267, 1.1841, 8.5509], [9.9833, 3.5522, 8.5509], [6.7399, -4.7362, 6.5], [8.2351, -2.3681, 6.5], [14.975, 0.0, 6.5], [6.7399, -1.1841, 8.5509], [18.2184, 1.1841, 8.5509], [4.9917, -3.5522, 8.5509], [4.1946, 2.3681, 6.5], [10.7803, -2.3681, 6.5], [14.1779, -1.1841, 8.5509], [10.7803, -5.9203, 8.5509], [9.1863, 2.3681, 6.5], [15.772, -2.3681, 6.5], [9.1863, 5.9203, 8.5509], [5.7887, 1.1841, 8.5509], [14.1779, 2.3681, 6.5], [10.7803, 4.7362, 6.5], [4.1946, -1.1841, 8.5509], [10.7803, 1.1841, 8.5509], [9.1863, -4.7362, 6.5], [5.7887, -2.3681, 6.5], [9.1863, -1.1841, 8.5509], [15.772, 1.1841, 8.5509], [11.7435, -4.768, 10.6641], [13.2151, -2.3497, 10.64], [0.0005, 0.0, 10.6826], [11.7489, -1.1969, 12.763], [3.2245, 1.1831, 12.7809], [9.9885, -3.5256, 12.6783], [11.7407, -4.6325, 14.7151], [13.2428, -2.3422, 14.8023], [6.7515, 2.3498, 10.6399], [8.2229, 4.7679, 10.6637], [4.9843, -0.0033, 10.6159], [16.7426, -1.1836, 12.7809], [8.218, 1.1964, 12.7626], [4.9913, 3.5522, 12.7256], [6.7251, 2.342, 14.8028], [8.2273, 4.6335, 14.7161], [4.9647, 0.0036, 14.9126], [11.749, 2.3467, 10.6403], [13.2051, 4.7688, 10.6634], [9.9834, 0.0001, 10.6114], [1.7506, -1.1784, 12.8214], [13.2228, 1.1914, 12.7647], [9.9786, 3.5256, 12.6784], [11.738, 2.3295, 14.815], [13.2319, 4.679, 14.7683], [9.9829, -0.0001, 14.9205], [6.7615, -4.7687, 10.6631], [8.2177, -2.3465, 10.6402], [14.9823, 0.0035, 10.6156], [6.7442, -1.1918, 12.7655], [18.2163, 1.1774, 12.8207], [4.9921, -3.5522, 12.7187], [6.7362, -4.6802, 14.768], [8.2298, -2.3301, 14.8161], [15.0043, -0.0046, 14.9122], [4.2233, 2.3773, 10.6476], [10.7539, -2.3721, 10.6245], [14.2268, -1.1479, 12.6726], [10.713, -5.9413, 12.7816], [4.257, 2.3939, 14.7473], [10.7072, -2.351, 14.7354], [9.2127, 2.3723, 10.6246], [15.7431, -2.3774, 10.6475], [9.254, 5.9404, 12.7804], [5.74, 1.1483, 12.6726], [9.2601, 2.3511, 14.7345], [15.7108, -2.3953, 14.7469], [14.2116, 2.3881, 10.6323], [10.7439, 4.7273, 10.6384], [4.235, -1.1481, 12.682], [10.7468, 1.1431, 12.6754], [14.2558, 2.3596, 14.7384], [10.7239, 4.5889, 14.6646], [9.2227, -4.7272, 10.6383], [5.7549, -2.3876, 10.6324], [9.2202, -1.1431, 12.6756], [15.7318, 1.1482, 12.6809], [9.2439, -4.5899, 14.6636], [5.7124, -2.3612, 14.739]]}}}, {"form": 2, "energy, eV": {"r²SCAN": 0.37, "PBEsol": 0.33, "RPBE": 0.32}, "in r²SCAN": {"parts": [{"part": "Al vacancy", "site's depth under the top": 0.1}]}}], "hops, with energies likewise": [{"hop": 1, "from form": 2, "to form": 2, "moves": ["Al goes 2.29 Å, from Al's site to Al's site"], "saddle, eV": {"r²SCAN": 0.65, "PBEsol": 0.54, "RPBE": 0.54}}, {"hop": 2, "from form": 1, "to form": 1, "moves": ["Al goes 4.94 Å, from Al's site to Al's site"], "saddle, eV": {"PBEsol": 0.86, "RPBE": 0.64}, "r²SCAN Vineyard prefactor from form 1, THz": 7.9}, {"hop": 3, "from form": 1, "to form": 2, "moves": ["Al goes 3.11 Å, from Al's site to Al's site"], "saddle, eV": {"r²SCAN": 1.03, "PBEsol": 0.9, "RPBE": 0.84}, "r²SCAN Vineyard prefactor from form 1, THz": 180.0}], "directions": {"along [001]": {"the hops in one period of r²SCAN's route, each in some orientation and sense": [2], "limiting hop": {"r²SCAN": 2, "PBEsol": 2, "RPBE": 2}, "migration barrier, eV": {"PBEsol": 0.86, "RPBE": 0.64}, "activation energy, with its formation, eV": {"r²SCAN": 1.7, "PBEsol": 1.71, "RPBE": 1.21, "spread": "0.50 eV, or 32% of their mean size"}, "rates": {"r²SCAN unstable mode, i THz": 2.3, "r²SCAN Vineyard prefactor from form 1, in the fixed cell, THz": 7.9, "log10 of the passages over one such saddle each way, per second, over the number of defects in the lowest form": {"100 °C": {"r²SCAN": 1.4, "PBEsol": 1.3, "RPBE": 4.2, "spread": 2.9}, "300 °C": {"r²SCAN": 5.4, "PBEsol": 5.4, "RPBE": 7.2, "spread": 1.8}, "400 °C": {"r²SCAN": 6.5, "PBEsol": 6.5, "RPBE": 8.1, "spread": 1.6}}}, "log10 of the defect's own diffusion coefficient at 300 °C, in cm²/s": {"r²SCAN": -9.1, "PBEsol": -8.5, "RPBE": -7.3}, "log10 of δD, in cm³/s": {"100 °C": {"r²SCAN": -33.7, "PBEsol": -33.2, "RPBE": -27.1, "spread": 6.6}, "300 °C": {"r²SCAN": -25.5, "PBEsol": -25.0, "RPBE": -21.3, "spread": 4.2}, "400 °C": {"r²SCAN": -23.3, "PBEsol": -22.7, "RPBE": -19.7, "spread": 3.6}}, "limiting saddle, in r²SCAN": {"moving atoms": [{"element": "Al", "off the straight line": 0.12, "neighbours": {"Al": "2 at 2.62, 2 at 2.76", "Cu": "2 at 2.98, 2 at 3.01"}, "Bader charge": 0.09}], "structure": {"elements, in order": "Al24Cu16Al35Cu24", "positions": [[11.7315, -4.7362, 6.5], [13.2267, -2.3681, 6.5], [0.0, 0.0, 6.5], [11.7315, -1.1841, 8.5509], [3.2434, 1.1841, 8.5509], [9.9833, -3.5522, 8.5509], [6.7399, 2.3681, 6.5], [8.2351, 4.7362, 6.5], [4.9917, 0.0, 6.5], [16.7232, -1.1841, 8.5509], [8.2351, 1.1841, 8.5509], [4.9917, 3.5522, 8.5509], [11.7315, 2.3681, 6.5], [13.2267, 4.7362, 6.5], [9.9833, 0.0, 6.5], [1.7482, -1.1841, 8.5509], [13.2267, 1.1841, 8.5509], [9.9833, 3.5522, 8.5509], [6.7399, -4.7362, 6.5], [8.2351, -2.3681, 6.5], [14.975, 0.0, 6.5], [6.7399, -1.1841, 8.5509], [18.2184, 1.1841, 8.5509], [4.9917, -3.5522, 8.5509], [4.1946, 2.3681, 6.5], [10.7803, -2.3681, 6.5], [14.1779, -1.1841, 8.5509], [10.7803, -5.9203, 8.5509], [9.1863, 2.3681, 6.5], [15.772, -2.3681, 6.5], [9.1863, 5.9203, 8.5509], [5.7887, 1.1841, 8.5509], [14.1779, 2.3681, 6.5], [10.7803, 4.7362, 6.5], [4.1946, -1.1841, 8.5509], [10.7803, 1.1841, 8.5509], [9.1863, -4.7362, 6.5], [5.7887, -2.3681, 6.5], [9.1863, -1.1841, 8.5509], [15.772, 1.1841, 8.5509], [11.7298, -4.7782, 10.6495], [13.2129, -2.3562, 10.6297], [0.0041, 0.0163, 10.6861], [11.749, -1.1843, 12.7479], [3.2316, 1.2385, 12.6736], [10.0206, -3.5615, 12.6825], [11.7267, -4.6027, 14.7928], [13.2383, -2.3653, 14.7686], [6.7523, 2.3428, 10.663], [8.2226, 4.7614, 10.6629], [4.9876, -0.0163, 10.6861], [16.7438, -1.1822, 12.7751], [8.2145, 1.1819, 12.775], [4.9981, 3.5572, 12.7006], [6.7358, 2.4265, 14.7254], [8.2392, 4.6778, 14.7256], [2.4956, -0.0001, 15.0322], [11.7453, 2.3561, 10.6298], [13.2284, 4.7782, 10.6494], [9.9867, -0.0059, 10.6144], [1.76, -1.2389, 12.6736], [13.2092, 1.184, 12.7479], [9.9767, 3.5471, 12.7006], [11.72, 2.3651, 14.7686], [13.2316, 4.6026, 14.7929], [9.946, 0.0095, 14.9234], [6.759, -4.7665, 10.6543], [8.2159, -2.3379, 10.6542], [14.9716, 0.0058, 10.6145], [6.7393, -1.1887, 12.7822], [18.2189, 1.1885, 12.7822], [4.9542, -3.5432, 12.6826], [6.7418, -4.7332, 14.7896], [8.2332, -2.3714, 14.7896], [15.0123, -0.0098, 14.9235], [4.2297, 2.3774, 10.6162], [10.754, -2.3854, 10.6287], [14.2221, -1.1568, 12.667], [10.7359, -5.9947, 12.8406], [4.233, 2.395, 14.6594], [10.6973, -2.3348, 14.7232], [9.2143, 2.3656, 10.6378], [15.744, -2.3657, 10.6378], [9.244, 5.9583, 12.7668], [5.7309, 1.1459, 12.7669], [9.2488, 2.3657, 14.7369], [15.7095, -2.3659, 14.737], [14.2043, 2.3852, 10.6287], [10.7453, 4.7269, 10.6162], [4.239, -1.11, 12.8406], [10.7362, 1.1566, 12.667], [14.261, 2.3345, 14.7232], [10.7418, 4.709, 14.6595], [9.2081, -4.7091, 10.6165], [5.7668, -2.3953, 10.6166], [9.2365, -1.1578, 12.679], [15.7218, 1.1576, 12.679], [9.2382, -4.6239, 14.6557], [5.7367, -2.4807, 14.6558]]}}}, "across [001]": {"the hops in one period of r²SCAN's route, each in some orientation and sense": [3, 1, 3], "limiting hop": {"r²SCAN": 3, "PBEsol": 3, "RPBE": 3}, "migration barrier, eV": {"r²SCAN": 1.03, "PBEsol": 0.9, "RPBE": 0.84, "spread": "0.19 eV, or 21% of their mean size"}, "activation energy, with its formation, eV": {"r²SCAN": 1.87, "PBEsol": 1.75, "RPBE": 1.41, "spread": "0.47 eV, or 28% of their mean size"}, "rates": {"r²SCAN unstable mode, i THz": 3.1, "r²SCAN Vineyard prefactor from form 1, in the fixed cell, THz": 180.0, "log10 of the passages over one such saddle each way, per second, over the number of defects in the lowest form": {"100 °C": {"r²SCAN": 0.4, "PBEsol": 2.1, "RPBE": 3.0, "spread": 2.6}, "300 °C": {"r²SCAN": 5.2, "PBEsol": 6.4, "RPBE": 6.9, "spread": 1.7}, "400 °C": {"r²SCAN": 6.6, "PBEsol": 7.5, "RPBE": 8.0, "spread": 1.4}}}, "log10 of the defect's own diffusion coefficient at 300 °C, in cm²/s": {"r²SCAN": -9.4, "PBEsol": -8.2, "RPBE": -7.7}, "log10 of δD, in cm³/s": {"100 °C": {"r²SCAN": -34.7, "PBEsol": -33.0, "RPBE": -28.4, "spread": 6.3}, "300 °C": {"r²SCAN": -25.9, "PBEsol": -24.8, "RPBE": -21.7, "spread": 4.2}, "400 °C": {"r²SCAN": -23.4, "PBEsol": -22.5, "RPBE": -19.9, "spread": 3.5}}, "limiting saddle, in r²SCAN": {"moving atoms": [{"element": "Al", "neighbours": {"Cu": "1 at 2.51, 1 at 2.70, 1 at 3.19, 1 at 3.23", "Al": "1 at 2.84, 1 at 3.00"}, "Bader charge": 0.59}], "structure": {"elements, in order": "Al24Cu16Al35Cu24", "positions": [[11.7315, -4.7362, 6.5], [13.2267, -2.3681, 6.5], [0.0, 0.0, 6.5], [11.7315, -1.1841, 8.5509], [3.2434, 1.1841, 8.5509], [9.9833, -3.5522, 8.5509], [6.7399, 2.3681, 6.5], [8.2351, 4.7362, 6.5], [4.9917, 0.0, 6.5], [16.7232, -1.1841, 8.5509], [8.2351, 1.1841, 8.5509], [4.9917, 3.5522, 8.5509], [11.7315, 2.3681, 6.5], [13.2267, 4.7362, 6.5], [9.9833, 0.0, 6.5], [1.7482, -1.1841, 8.5509], [13.2267, 1.1841, 8.5509], [9.9833, 3.5522, 8.5509], [6.7399, -4.7362, 6.5], [8.2351, -2.3681, 6.5], [14.975, 0.0, 6.5], [6.7399, -1.1841, 8.5509], [18.2184, 1.1841, 8.5509], [4.9917, -3.5522, 8.5509], [4.1946, 2.3681, 6.5], [10.7803, -2.3681, 6.5], [14.1779, -1.1841, 8.5509], [10.7803, -5.9203, 8.5509], [9.1863, 2.3681, 6.5], [15.772, -2.3681, 6.5], [9.1863, 5.9203, 8.5509], [5.7887, 1.1841, 8.5509], [14.1779, 2.3681, 6.5], [10.7803, 4.7362, 6.5], [4.1946, -1.1841, 8.5509], [10.7803, 1.1841, 8.5509], [9.1863, -4.7362, 6.5], [5.7887, -2.3681, 6.5], [9.1863, -1.1841, 8.5509], [15.772, 1.1841, 8.5509], [11.7545, -4.7645, 10.6431], [13.2105, -2.3464, 10.6573], [-0.044, -0.0086, 10.6399], [11.7554, -1.1739, 12.8016], [3.2165, 1.2488, 12.8139], [10.1204, -3.5502, 12.7625], [11.481, -6.3504, 15.0139], [13.1478, -2.5592, 14.7447], [6.7571, 2.3419, 10.6524], [8.2157, 4.759, 10.6656], [4.9931, -0.0009, 10.6197], [16.7376, -1.1863, 12.7871], [8.2281, 1.203, 12.7581], [4.9811, 3.5252, 12.7448], [6.74, 2.3469, 14.805], [8.2237, 4.6626, 14.7312], [4.8918, -0.0238, 14.925], [11.753, 2.3471, 10.6438], [13.2157, 4.7585, 10.639], [9.986, 0.0052, 10.6225], [1.7761, -1.1696, 12.7342], [13.2223, 1.1926, 12.7873], [10.0023, 3.5647, 12.7146], [11.7345, 2.4426, 14.7805], [13.2333, 4.7726, 14.7993], [9.9496, 0.0229, 14.9316], [6.7713, -4.7628, 10.6672], [8.2225, -2.3459, 10.6641], [14.978, -0.0093, 10.6252], [6.7681, -1.1997, 12.7916], [18.2105, 1.1883, 12.8123], [4.993, -3.5531, 12.7243], [6.7585, -4.734, 14.7983], [8.2675, -2.43, 14.8132], [14.9758, -0.0058, 14.9156], [4.2338, 2.3827, 10.644], [10.7465, -2.3776, 10.6482], [14.2282, -1.16, 12.7005], [10.6982, -5.9598, 12.6643], [4.3018, 2.3332, 14.7734], [10.6869, -2.2904, 14.7497], [9.2229, 2.3824, 10.6362], [15.7344, -2.3901, 10.6576], [9.24, 5.9518, 12.7496], [5.7511, 1.1267, 12.6802], [9.2622, 2.3727, 14.7388], [15.6695, -2.3905, 14.7546], [14.2198, 2.3802, 10.6381], [10.743, 4.7225, 10.6311], [4.262, -1.1556, 12.6509], [10.7461, 1.1641, 12.6858], [14.2564, 2.3894, 14.7506], [10.7361, 4.778, 14.6818], [9.239, -4.7087, 10.6585], [5.7593, -2.391, 10.6396], [9.2358, -1.1492, 12.6755], [15.7252, 1.1508, 12.6712], [9.3529, -4.7165, 14.6808], [5.7285, -2.3889, 14.7437]]}}}}, "for reference, copper's vacancy on (111), calculated alike": {"migration barrier, eV": {"r²SCAN": 0.74, "PBEsol": 0.75, "RPBE": 0.63}, "activation energy, with its formation, eV": {"r²SCAN": 1.61, "PBEsol": 1.68, "RPBE": 1.35}}, "doubts": ["Some of these results are doubtful; see the notes after them."], "notes_on_the_results": {"doubts": ["In r²SCAN the Al adatom on (11-20) forms for under 0.15 eV, so in equilibrium this face wouldn't stay as it was cut.", "In r²SCAN the Cu adatom on (11-20) forms for under 0.15 eV, so in equilibrium this face wouldn't stay as it was cut."]}, "run_times": ["r²SCAN relaxation of the crystal, and its stresses in each functional, in the DFT code (5 atoms): 95 s on 16 vCPUs (AMD EPYC).", "r²SCAN relaxation of the clean face in the DFT code (25 atoms): 68 s on 16 vCPUs (Intel Xeon).", "r²SCAN relaxation, 3 runs (99 to 100 atoms): 8 to 11 s each on one H100.", "r²SCAN single point, with a search for lower electronic states, in the DFT code, 6 runs (99 to 100 atoms): 22 to 27 s each on one H100.", "PBEsol single point, with a search for lower electronic states, in the DFT code, 6 runs (99 to 100 atoms): 13 to 20 s each on one H100.", "RPBE single point, with a search for lower electronic states, in the DFT code, 6 runs (99 to 100 atoms): 14 to 31 s each on one H100.", "r²SCAN vibrations in the DFT code (100 atoms): 53 s on one H100.", "search for forms and paths on a learned potential, 2 runs (99 atoms): 757 to 1,091 s each on 16 vCPUs (AMD EPYC).", "r²SCAN single points on proposed structures in the DFT code, 7 runs (99 atoms): 13 to 18 s each on one H100.", "r²SCAN climbing-image elastic band in the DFT code, 3 runs (99 atoms): 22 to 33 s each on one H100.", "r²SCAN vibrations, for some of the atoms, in the DFT code, 8 runs (99 atoms): 91 to 115 s each on one H100."]}